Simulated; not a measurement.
{"formula": "Bi3SbSe6", "space_group": "P2_1/m", "property": "point defect", "of": {"defect": "Se vacancy", "site": ["Se", "2e", 0.0349, 0.25, 0.8861]}, "method": {"name": "r²SCAN+rVV10 supercell at one k-point, searched from several starting structures in PBEsol, corrected for its size, and set against HSE06's band edges", "program": "VASP 6.6.1, with our DFT code for the band edges and the permittivity, and pydefect 0.10.1 for the correction", "known_error": "Seven anion vacancies' levels were 0.6 eV from measured ones on average; formation energies were 0.5 eV off for Schottky and Frenkel pairs, nearly all in halides, and a like calculation of neutral oxygen vacancies was 0.8 eV off."}, "notes": ["The remaining notes are on the crystal's structure and ground state.", "The ground state's band edges weren't searched for again with spin–orbit coupling, so its gap with that may be too wide. The ground state's two gaps alone don't show whether spin–orbit coupling has inverted the bands.", "Without spin–orbit coupling, the gap in r²SCAN+rVV10 of a compound of Pb, Bi or Po can be far wider than the real one, as it is in PbTe and Bi₂Te₃.", "With spin–orbit coupling a gap in r²SCAN+rVV10 is usually too narrow, unless the bands are inverted, so it needn't be nearer the real one than the gap without."], "caution": "Some of these results are doubtful; see the notes after them.", "structure": {"cell": {"a": 12.197, "b": 4.093, "c": 12.313, "beta": 107.94}, "sites": [["Bi", "2e", 0.0451, 0.25, 0.3364], ["Bi", "2e", 0.4246, 0.25, 0.8526], ["Bi", "2e", 0.6528, 0.25, 0.5692], ["Sb", "2e", 0.8157, 0.25, 0.0231], ["Se", "2e", 0.0349, 0.25, 0.8861], ["Se", "2e", 0.2344, 0.25, 0.2616], ["Se", "2e", 0.3906, 0.25, 0.0688], ["Se", "2e", 0.431, 0.25, 0.608], ["Se", "2e", 0.752, 0.25, 0.2088], ["Se", "2e", 0.8702, 0.25, 0.5069]], "relaxed_in": "r²SCAN+rVV10", "starting_structure": "a calculated one from the Alexandria database"}, "values": {"host_band_gap_eV": 1.16, "stable_charges": [2, 0], "further_charges_may_be_stable": true, "transition_levels": [{"charges": "+2/0", "above_valence_band_eV": 0.82, "below_conduction_band_eV": 0.34}], "formation_energy_with_fermi_level_at_valence_band_top_eV": {"+2": -0.47, "+1": 0.53, "0": 1.17}, "formation_energy_with_fermi_level_in_mid_gap_eV": 0.68, "growth_for_these_energies": {"favours_the_defect": "most", "chemical_potentials_from_elements_at_0_K_eV": {"Se": -0.48}, "in_equilibrium_with": ["the phases into which the crystal would decompose, in its place", "elemental Sb", "solid Sb₂Se₃ from the Materials Project"]}, "opposite_growth": {"chemical_potentials_from_elements_at_0_K_eV": {"Se": -0.01}, "in_equilibrium_with": ["the phases into which the crystal would decompose, in its place", "solid Sb₂Se₃ from the Materials Project", "solid SbSe₂ (structure by analogy)"], "adds_to_formation_energy_eV": 0.47}}, "ground_state": {"method": "r²SCAN+rVV10", "program": "our DFT code", "energy_above_hull_meV_per_atom": 24, "magnetic_order": "none"}, "notes_on_the_results": {"notes": ["Charges from +4 to 0 were calculated, in a supercell of 60 atoms whose images lie 12.2 Å apart. There, at one mean-value k-point, away from Γ, VASP relaxed 16 defect structures with PBEsol, and then, with r²SCAN+rVV10, the best at each charge that the defect held. A relaxation stops, often at its first step in the second functional, once it is predicted to gain under 4 meV more in the first or 8 meV in the second, and that gain is counted. One that runs out of steps may have up to 50 meV left. The size correction (after Kumagai and Oba) uses a static permittivity taken as 27 to 88 by axis. In our DFT code's perturbation theory with r²SCAN a polar vibration is too near zero in frequency to fix the permittivity, and that vibration is taken as real and very soft. Of three sites it is on the one that is lowest at a charge of +2, by 0.13 and 0.17 eV in PBEsol. Its other charges were started only there, and on another site its levels may differ. Of the six sites that Se has, only three were calculated.", "Aligned by the mean electrostatic potential, HSE06's valence-band top lies 0.17 eV below r²SCAN+rVV10's, and its conduction-band bottom 0.10 eV above r²SCAN+rVV10's, whose gap is 0.89 eV with the supercell's settings. These values leave out spin–orbit coupling, which narrows the ground state's gap by 0.25 eV. Unless it is said below, a deep level stays put while those edges move, so its depth changes by that edge's shift.", "The level (+2/0) takes more than one electron at once (negative U), and there the charge +1 lies 0.18 eV higher.", "At a charge of +2, its 2 nearest Sb (at first 2.74 Å away) move about 0.45 Å outwards, and its 2 nearest Bi (at first 3.32 Å away) move about 0.1 Å outwards. At a charge of 0, its 2 nearest Sb (at first 2.74 Å away) move about 0.1 Å inwards, and its 2 nearest Bi (at first 3.32 Å away) move about 0.1 Å outwards, and two Sb have formed a bond of 2.99 Å.", "These energies put the crystal 24 meV per atom above its competing phases of other formulas, which is within the functional's error, so it is taken as level with them, which narrows the chemical potentials' range or fixes them.", "At a charge of 0 the defect can capture a hole from the valence-band top, which frees 0.64 eV. Its luminescence isn't settled, since with the atoms held the charge of +1 didn't stay on the defect, so these numbers are only for information. The atoms then move, by 17.6 amu^½ Å in mass-weighted distance, and give 0.65 eV to phonons, which is more than that, so it gives off no light. Of that relaxation, 0.06 eV is the correction for the cell's size, mostly for the ions' polarisation beyond it. The motion and its forces are only those within the cell. By the forces that set off that motion, the phonons' mean energy is 3 meV, and so the Huang–Rhys factor is 198. The two states' parabolas cross 0.00 eV up, which is the classical barrier to capture without light. Any error in HSE06's gap passes into these energies. This capture is at the level (+1/0), 0.64 eV above the valence-band top and 0.52 eV below the conduction-band bottom. That isn't among the levels above, since the state at a charge of +1 misses being stable by 0.18 eV where it comes nearest. In that state, with one unpaired electron and 47% of the atoms' spin on one Sb, its 2 nearest Sb (at first 2.74 Å away) move by 0.1 to 0.4 Å outwards, and its 2 nearest Bi (at first 3.32 Å away) move about 0.05 Å outwards.", "No run was made at a negative charge, since the search stops where PBEsol shows no level of the defect's own for more electrons, so such a state isn't ruled out.", "With the Fermi level less than 0.24 eV above the valence-band top its energy is below zero, so it would form until it had pushed the Fermi level back."]}, "run_times": {"this_property": ["Our DFT code, r²SCAN single point (20 atoms, 18 k-points): 15 s on 4 vCPUs (AMD EPYC 9R14).", "Our DFT code, r²SCAN single point (20 atoms, 81 k-points): 10 s on 16 vCPUs (AMD EPYC).", "Our DFT code, r²SCAN single point with band energies, 3 runs (20 atoms, 18 k-points): from 15 s (bands at 51 k-points) to 32 s (bands at 48 k-points) on 16 vCPUs (AMD EPYC), summing to 68 s.", "Our DFT code, r²SCAN single point with band energies, 2 runs (20 atoms): 30 s (36 k-points, bands at 4 k-points) and 40 s (18 k-points, bands at 15 k-points) on 4 vCPUs.", "Our DFT code, HSE06 single point with band energies (20 atoms, 36 k-points, bands at 6 k-points): 1.7 h on 32 vCPUs (AMD EPYC).", "Our DFT code, r²SCAN DFPT Γ-point phonons, permittivity and Born charges with their ground state (20 atoms, 48 k-points, 144-point k-mesh for the density and further k-points of its own for the field's response): 13 min on 16 vCPUs (AMD EPYC).", "Our DFT code, r²SCAN DFPT Γ-point phonons with their ground state (20 atoms, 144 k-points): 9.8 min on 16 vCPUs (AMD EPYC).", "pydefect, finite-size charge corrections, 17 runs: 2 to 3 s each on 4 vCPUs, summing to 47 s.", "Its runs, timed or not, include those on the perfect crystal, and any on an element, but not those behind its hull of competing phases."]}}